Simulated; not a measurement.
{"formula": "CoIr", "space_group": "Pmma", "property": "Bader charges", "method": {"name": "r²SCAN, with Bader's analysis of the density", "program": "our DFT code", "known_error": "In our tests on over 100 crystals, our DFT code's and VASP's mean charges of an element differed by 0.01 e in the median, and by about 0.3 e at most, in perchlorates, where our DFT code's match a calculation with all the electrons."}, "notes": ["A Bader charge is not an oxidation state: in a salt it's usually smaller, and in an alloy it also counts how the atoms share the space.", "Our own script averages the atoms' charges, and gives any maximum of the density on a bond between two like atoms of a non-metal or metalloid to those atoms.", "Electrons between the atoms, as in an electride, count as an atom's unless the density has a maximum there.", "The values leave out spin–orbit coupling.", "The remaining notes are on the crystal's structure and ground state.", "r²SCAN puts the magnetic metals Cr, Fe and Co too low in energy beside many of their compounds, so one that has been made can seem unstable, most of all where that element is among its competing phases.", "r²SCAN can give a metal moments that are too large, or that the real one lacks, and can choose the wrong order."], "caution": "The crystal's structure or ground state is in some doubt; see the notes after the results.", "values": {"mean_charges_e": {"Co": 0.44, "Ir": -0.44}, "mean_basin_volumes_Å3": {"Co": 9.5, "Ir": 15.8}}, "structure": {"cell": {"a": 4.177, "b": 2.696, "c": 4.488}, "sites": [["Co", "2e", 0.25, 0, 0.1616], ["Ir", "2f", 0.25, 0.5, 0.6789]], "relaxed_in": "r²SCAN", "starting_structure": "a calculated one from the Open Quantum Materials Database"}, "ground_state": {"method": "r²SCAN", "program": "our DFT code", "energy_above_hull_meV_per_atom": 39, "magnetic_order": "antiferromagnetic"}, "notes_on_the_results": {"notes": ["The remaining notes are on the crystal's structure and ground state.", "Another structure of this formula, one from the Materials Project in space group P-6m2, lies 28 meV per atom below the crystal."]}, "run_times": {"this_property": ["Our DFT code, r²SCAN single point with Bader charges (8 atoms, 832 k-points, spin-polarised): 25 s on 16 vCPUs (AMD EPYC)."]}}